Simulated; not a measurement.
{"formula": "SrAgAlF6", "space_group": "P-31c", "property": "Seebeck coefficient against doping and temperature", "of": {"carriers": "electrons"}, "method": {"name": "Boltzmann equation at a constant relaxation time, on HSE06's bands with spin–orbit coupling, as our own script fitted them to its levels and r²SCAN's", "program": "The DFT code and BoltzTraP2 26.3.1", "known_error": "In our only tests with gaps over 1 eV in r²SCAN, on three oxides and TiCoSb, whose gaps reach 2.2 eV, it fell short of all 14 measured coefficients, typically by a third. Our checks add no k-points between the lines that a note describes, so a value can occasionally be off by several times what they show, above all where many bands cross near an edge, as in a supercell."}, "notes": ["Each mass is that of one parabolic band with as many electrons and the same conductivity or Seebeck coefficient.", "The values without an axis are for grains of all orientations side by side.", "While one sign of carrier conducts, the coefficient depends on how the relaxation time changes with energy, and not on its length. The second set of values has scattering in proportion to the density of states, which in doped crystals missed measurements by more, nearly always falling short, and sometimes had the wrong sign.", "The highest power factor is sought among the dopings of 10¹⁷ to 10²¹ per cm³ that give the coefficient the carriers' own sign, and leave the Fermi level within 0.5 eV of the gap.", "Doping only moves the Fermi level in the static crystal's bands, which is crude at 10²¹ per cm³. Phonon drag and polarons are left out, and whether the crystal can be so doped or so heated isn't calculated.", "The remaining notes are on the crystal's structure and ground state.", "r²SCAN puts Cu's and Ag's filled d levels too high, so such a compound's gap is typically 1 to 2 eV too narrow, and can close."], "structure": {"cell": {"a": 5.661, "c": 9.487}, "sites": [["Ag", "2c", "1/3", "2/3", 0.25], ["Sr", "2b", 0, 0, 0], ["Al", "2d", "2/3", "1/3", 0.25], ["F", "12i", 0.0791, 0.3972, 0.6395]], "relaxed_in": "r²SCAN", "starting_structure": "a calculated one from the Open Quantum Materials Database"}, "values": {"net_doping_per_cm3": [1e+18, 1e+19, 1e+20, 1e+21], "seebeck_coefficient_microvolt_per_K": {"300 K": [-425, -233, -79, null], "600 K": [-516, -319, -140, null], "900 K": [-569, -372, -185, null]}, "seebeck_coefficient_with_scattering_by_density_of_states_microvolt_per_K": {"300 K": [-381, -192, null, null], "600 K": [-469, -274, -104, null], "900 K": [-521, -324, -142, null]}, "seebeck_coefficient_by_axis_microvolt_per_K": {"a": {"300 K": [-426, -233, -80, null], "600 K": [-516, -320, -140, null], "900 K": [-569, -372, -184, null]}, "c": {"300 K": [null, null, null, null], "600 K": [-516, -319, -140, null], "900 K": [-569, -372, -185, null]}}, "conductivity_over_relaxation_time_1e18_per_ohm_m_s": {"300 K": [0.047, 0.47, 4.6, null], "600 K": [0.046, 0.46, 4.5, null], "900 K": [0.045, 0.45, 4.5, null]}, "conductivity_over_relaxation_time_by_axis_1e18_per_ohm_m_s": {"a": {"300 K": [0.049, 0.49, 4.8, null], "600 K": [0.048, 0.48, 4.7, null], "900 K": [0.047, 0.47, 4.6, null]}, "c": {"300 K": [null, null, 4.2, null], "600 K": [0.043, 0.42, 4.2, null], "900 K": [0.042, 0.42, 4.1, null]}}, "fermi_level_above_the_conduction_band_bottom_eV": {"300 K": [-0.06, 0.0, 0.13, null], "600 K": [-0.18, -0.05, 0.11, null], "900 K": [-0.32, -0.14, 0.08, null]}, "conductivity_mass_in_electron_masses": {"300 K": [0.6, 0.6, 0.61, null], "600 K": [0.61, 0.61, 0.62, null], "900 K": [0.62, 0.62, 0.63, null]}, "seebeck_mass_in_electron_masses": {"300 K": [0.59, 0.59, 0.6, null], "600 K": [0.59, 0.59, 0.6, null], "900 K": [0.6, 0.6, 0.6, null]}, "highest_power_factor_over_relaxation_time_1e10_W_per_m_K2_s": {"300 K": 3.2, "600 K": null, "900 K": 16}, "doping_at_that_power_factor_per_cm3": {"300 K": 4e+19, "600 K": null, "900 K": 2e+20}, "seebeck_coefficient_at_that_power_factor_microvolt_per_K": {"300 K": -134, "600 K": null, "900 K": -134}, "gap_of_these_bands_eV": 5.02}, "ground_state": {"method": "r²SCAN", "program": "dft", "energy_above_hull_meV_per_atom": 45, "magnetic_order": "none"}, "notes_on_the_results": {"notes": ["The bands are r²SCAN's, corrected by a fit to HSE06's own levels at 36 k-points. Near the edges the fit misses a point that is left out of it by about 1 meV, on average.", "The bands have a gap of 5.02 eV, against a gap of 3.47 eV in r²SCAN with spin–orbit coupling.", "Within 0.3 eV of their bottom, the conduction bands have minima at Γ (one valley).", "The sums count the calculated bands' states within 1.2 eV of the band edges, with BoltzTraP2's limit on the Fermi function's argument (fd._FD_XMAX) set to 60. For the second set, our script finds the mean squared velocity at each energy in bins of 0.005 meV, on up to eight randomly shifted k-meshes.", "BoltzTraP2 interpolated the bands from 150 k-points that symmetry leaves distinct, and misses further points near the edges by about 1 meV. The crystal's lattice planes lie up to 9.5 Å apart, so each k-point near a band edge was put on a line of 16 across the zone, at right angles to those planes. As a check, the sums were repeated with lines of half as many, and with a Fourier series that is smoother from one line to the next, each time with other random shifts. That changes the given tables of Seebeck coefficients and conductivities by 5% or less, with a coefficient's size taken as at least 86 μV/K and at most 500. Any that it changes by over 5%, or doesn't give, is null, as is an axis's coefficient wherever its conductivity is. So is any mass or power factor that rests on one, or itself changes by over 10%, or whose best doping isn't settled.", "A Seebeck coefficient is also null where the Fermi level would lie over 0.5 eV beyond the gap, which wasn't calculated."]}, "run_times": {"this_property": ["r²SCAN+SOC single point with band energies, 3 runs (18 atoms, 48 k-points): from 9 s (bands at 6 k-points) to 20 s (bands at 36 k-points) on 16 vCPUs (AMD EPYC), summing to 46 s.", "Gaussian-process model of a hybrid's correction to the bands, 3 runs: 1 s each on 4 vCPUs, summing to 3 s.", "HSE06+SOC single point with band energies, 3 runs (18 atoms, 18 k-points, light settings): from 76 s to 1.9 min (both of those: bands at 9 k-points) on 16 vCPUs, summing to 4.8 min.", "r²SCAN+SOC single point with band energies, 2 runs (18 atoms, 48 k-points, bands at 56 k-points): 26 s each on 16 vCPUs (Intel Xeon).", "BoltzTraP2, band interpolation and Boltzmann transport, 3 runs (18 atoms, 12 bands): from 13 s to 17 s (both of those: 150 irreducible k-points) on 4 vCPUs (AMD EPYC), summing to 45 s.", "BoltzTraP2, band interpolation and search for valleys (18 atoms, 12 bands, 44 irreducible k-points): 3 s on 4 vCPUs (AMD EPYC).", "Together these used 1.8 vCPU-hours."]}}